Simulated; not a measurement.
{"formula": "BaCuCrF7", "space_group": "Cc", "property": "Bader charges", "method": {"name": "r²SCAN+U (U = 3 eV on Cu and 1 eV on Cr), with Bader's analysis of the density", "program": "our DFT code", "known_error": "In our tests on over 100 crystals, our DFT code's and VASP's mean charges of an element differed by 0.01 e in the median, and by about 0.3 e at most, in perchlorates, where our DFT code's match a calculation with all the electrons."}, "notes": ["A Bader charge is not an oxidation state: in a salt it's usually smaller, and in an alloy it also counts how the atoms share the space.", "Our own script averages the atoms' charges, and gives any maximum of the density on a bond between two like atoms of a non-metal or metalloid to those atoms.", "The remaining notes are on the crystal's structure and ground state.", "In our tests on five chlorides and bromides, the gap in r²SCAN with a U was up to 1.5 eV too narrow. We have tested no fluoride, whose gap may be several eV too narrow.", "r²SCAN+U can choose the wrong magnetic order, or give one to a crystal that really has none."], "caution": "The crystal's structure or ground state is in some doubt; see the notes after the results.", "structure": {"cell": {"a": 10.674, "b": 9.988, "c": 5.554, "beta": 118.57}, "sites": [["Ba", "4a", 0, 0.1823, 0], ["Cu", "4a", 0.186, 0.404, 0.6221], ["Cr", "4a", 0.3129, 0.1123, 0.857], ["F", "4a", 0.0055, 0.3156, 0.5118], ["F", "4a", 0.1235, 0.4255, 0.2211], ["F", "4a", 0.129, 0.0477, 0.7395], ["F", "4a", 0.2609, 0.2715, 0.9769], ["F", "4a", 0.2618, 0.2013, 0.5223], ["F", "4a", 0.3689, 0.4597, 0.7221], ["F", "4a", 0.3692, 0.0433, 0.2237]], "relaxed_in": "r²SCAN+U (U = 3 eV on Cu and 1 eV on Cr)", "starting_structure": "a calculated one from the Open Quantum Materials Database"}, "values": {"mean_charges_e": {"Ba": 1.77, "Cu": 1.44, "Cr": 2.06, "F": -0.75}, "mean_basin_volumes_Å3": {"Ba": 23.2, "Cu": 9.0, "Cr": 7.4, "F": 12.9}}, "ground_state": {"method": "r²SCAN+U", "program": "our DFT code", "energy_above_hull_meV_per_atom": 10, "magnetic_order": "ferrimagnetic", "kind_of_order_is_decided_in_this_method": false}, "notes_on_the_results": {"notes": ["The remaining notes are on the crystal's structure and ground state.", "The crystal lies 10 meV per atom above another structure of this formula, one built by analogy with a form of BaCuFeF₇, in space group C2.", "The magnetic order is undecided, since the lowest states are too close to rank with confidence.", "The gap depends on the order: in r²SCAN+U and on the same k-points, another state, with opposed spins and no net moment, has a gap that is 0.10 eV wider."]}, "run_times": {"this_property": ["Our DFT code, r²SCAN+U single point with Bader charges (20 atoms, 160 k-points, spin-polarised): 90 s on 16 vCPUs (AMD EPYC)."]}}